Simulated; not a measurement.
{"formula": "Ca2MnAu4Ga3", "space_group": "P-4m2", "property": "relaxed structure and formation energy", "method": {"name": "r²SCAN", "program": "our DFT code", "known_error": "On magnetic metals in our tests, it missed measured formation enthalpies by 0.08 eV per atom and volumes by 2% on average. Its competing phases and elements may have used any of our builds. Put on one zero, their energies agreed within 0.13 meV per atom in nine of ten, but about one magnetic run in fifty ended in another state."}, "notes": ["A learned potential took the relaxation's first steps, and DFT finished it. No distortion of lower symmetry was looked for, except any that an order of spins or orbitals brings, so the crystal may be unstable against one.", "The values with spin–orbit coupling rest on a further run, with no atom moved and the spins started along c. All the others leave it out. In our tests on six compounds, our DFT code and VASP differed by 0.01 eV per atom on average in the coupling's effect on the formation energy.", "The hull is built from a list of measured and predicted phases of these elements, in the same method. Most of those were relaxed by a learned potential and then loosely by DFT, which in a few left the potential's cell as it was.", "In our tests the cohesive energies of 22 transition metals missed by 0.4 eV per atom on average, and a compound carries its elements' errors in proportion.", "The states at the Fermi level are averaged over about 0.1 eV.", "A label such as Au1 counts that element's sites, in the structure's order.", "Our list of phases has no other structure of this formula, so none was compared.", "r²SCAN can give a metal moments that are too large, or that the real one lacks, and can choose the wrong order."], "structure": {"cell": {"a": 4.333, "c": 10.879}, "sites": [["Ca", "2g", 0, 0.5, 0.2562], ["Mn", "1a", 0, 0, 0], ["Au", "1c", 0.5, 0.5, 0.5], ["Au", "1d", 0, 0, 0.5], ["Au", "2g", 0, 0.5, 0.8598], ["Ga", "1b", 0.5, 0.5, 0], ["Ga", "2g", 0, 0.5, 0.6304]], "relaxed_in": "r²SCAN", "before_relaxation": {"source": "a calculated one from the Alexandria database", "space_group": "P-4m2", "cell": {"a": 4.247, "c": 11.557}, "sites": [["Ca", "2g", 0, 0.5, 0.2561], ["Mn", "1a", 0, 0, 0], ["Au", "1c", 0.5, 0.5, 0.5], ["Au", "1d", 0, 0, 0.5], ["Au", "2g", 0, 0.5, 0.8553], ["Ga", "1b", 0.5, 0.5, 0], ["Ga", "2g", 0, 0.5, 0.6353]]}}, "values": {"formation_energy_eV_per_atom": -0.565, "energy_above_hull_meV_per_atom": 42, "cohesive_energy_eV_per_atom": 3.53, "band_gap_eV": 0.0, "states_at_fermi_level_per_eV_per_atom": 0.42, "unenhanced_sommerfeld_coefficient_mJ_per_K2_per_mol_of_atoms": 0.98, "density_g_per_cm3": 9.21, "volume_Å3_per_atom": 20.42, "magnetic_order": "antiferromagnetic", "kind_of_order_is_decided_in_this_method": true, "net_moment_μB_per_formula_unit": 0.0, "formation_energy_with_spin_orbit_eV_per_atom": -0.586, "band_gap_with_spin_orbit_eV": 0.0, "states_at_fermi_level_with_spin_orbit_per_eV_per_atom": 0.42, "dimensions_of_bonding": 3, "is_polar": false, "nearest_neighbours_Å": {"Au–Ga": 2.5, "Mn–Au": 2.65, "Ca–Ga": 3.3}, "neighbours": {"Ca": "6 Ga (4 at 3.30 and 2 at 3.53 Å), 8 Au (4 at 3.31 and 4 at 3.42 Å) and 2 Mn at 3.53 Å", "Mn": "4 Au at 2.65 Å, 4 Ga at 3.06 Å and 4 Ca at 3.53 Å [distorted cuboctahedron]", "Au1 and Au2": "4 Ga at 2.59 Å, 4 Au at 3.06 Å and 4 Ca at 3.42 Å [distorted cuboctahedron]", "Au3": "3 Ga (1 at 2.50 and 2 at 2.65 Å), 2 Mn at 2.65 Å and 4 Ca at 3.31 Å", "Ga1": "4 Au at 2.65 Å, 4 Mn at 3.06 Å and 4 Ca at 3.53 Å [distorted cuboctahedron]", "Ga2": "5 Au (1 at 2.50 and 4 at 2.59 Å) and 4 Ca at 3.30 Å"}, "lowest_mixture_of_other_formulas": [{"formula": "CaAu2Ga2", "space_group": "P4/nmm", "share_of_atoms": 0.375, "formation_energy_eV_per_atom": -0.605, "structure_is_by_analogy": true}, {"formula": "Ca3Au4Ga4", "space_group": "Immm", "share_of_atoms": 0.275, "formation_energy_eV_per_atom": -0.697, "structure_is_from": "Alexandria"}, {"formula": "CaAu2Ga", "space_group": "Pnma", "share_of_atoms": 0.2, "formation_energy_eV_per_atom": -0.683, "structure_is_from": "OQMD"}, {"formula": "Mn2Au", "space_group": "I4/mmm", "share_of_atoms": 0.15, "formation_energy_eV_per_atom": -0.344, "structure_is_from": "the Materials Project"}], "energy_above_that_mixture_meV_per_atom": 42}, "notes_on_the_results": {"notes": ["The formation energy is relative to fcc Ca, antiferromagnetic δ-Mn (lower in r²SCAN than its usual form), fcc Au and α-Ga."]}, "run_times": {"relaxation_and_ground_state": ["The learned potential PET-OMat, first guess at the structure, which DFT may not use (10 atoms): 11 s on 4 vCPUs (Intel Xeon).", "Our DFT code, r²SCAN single point, 3 runs (10 atoms, spin-polarised): from 16 s (50 k-points) to 28 s (256 k-points, light settings) on 4 vCPUs (AMD EPYC), summing to 71 s.", "Our DFT code, r²SCAN single point, 9 runs (spin-polarised): from 10 s (10 atoms, 432 k-points) to 1.7 min (40 atoms, 128 k-points) on 16 vCPUs (AMD EPYC), summing to 5.5 min.", "Our DFT code, r²SCAN relaxation, 3 runs (spin-polarised): from 20 s (10 atoms, 196 k-points, 6 steps) to 1.8 min (20 atoms, 256 k-points, 4 steps) on 16 vCPUs, summing to 3.6 min.", "Our DFT code, r²SCAN single point with band energies (20 atoms, 256 k-points, bands at 60 k-points, spin-polarised): 75 s on 16 vCPUs (AMD EPYC).", "Our DFT code, r²SCAN single point with density of states (20 atoms, 75 k-points, 600-point k-mesh for the density of states, spin-polarised): 56 s on 16 vCPUs (AMD EPYC).", "Our DFT code, r²SCAN+SOC single point with density of states (20 atoms, 75 k-points, 600-point k-mesh for the density of states): 99 s on 16 vCPUs (AMD EPYC).", "Together these used 3.5 vCPU-hours."]}}